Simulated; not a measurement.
{"formula": "Na3NdSc2Te6", "space_group": "C2/m", "property": "point defect", "of": {"defect": "Na vacancy", "site": ["Na", "2a", 0, 0, 0]}, "method": {"name": "HSE06 supercell at one k-point, with the atoms held where r²SCAN+rVV10 left them after a search in PBEsol, and corrected for its size", "program": "VASP 6.6.1, with our DFT code for the band gap and the permittivities, and pydefect 0.10.1 for the correction"}, "notes": ["Charges from +1 to −1 were calculated, in a supercell of 48 atoms whose images lie 11.7 Å apart. There, at one mean-value k-point, away from Γ, VASP relaxed seven defect structures with PBEsol, and then, with r²SCAN+rVV10, the best at each charge that the defect held. A relaxation stops, often at its first step in the second functional, once it is predicted to gain under 4 meV more in the first or 8 meV in the second, and that gain is counted. One that runs out of steps may have up to 50 meV left. The size correction (after Kumagai and Oba) uses a static permittivity of 10.4 to 19.8 by axis. Of two sites it is on the one that is lowest at a charge of −1, by 0.01 eV in PBEsol. Its other charges were started only there, and on another site its levels may differ.", "A shallow level's depth isn't the hybrid's own, since the model takes its mass and permittivity from the study in r²SCAN.", "The remaining notes are on the crystal's structure and ground state.", "Nd is calculated as trivalent, with its 4f electrons held in the core, so their moment and levels are left out. Its PAW file is pslibrary's, regenerated with an added f projector that was set by agreement with VASP.", "Without spin–orbit coupling, a narrow gap in r²SCAN+rVV10 of a compound of Sb, Te, Hg or Tl can be too wide as well as too narrow.", "With spin–orbit coupling a gap in r²SCAN+rVV10 is usually too narrow, so it needn't be nearer the real one than the gap without.", "The ground state's values with spin–orbit coupling are our DFT code's without it, plus the changes that VASP finds in r²SCAN, since our DFT code can't add it with our PAW files that hold 4f electrons in the core."], "caution": "Some of these results are doubtful; see the notes after them.", "structure": {"cell": {"a": 7.481, "b": 12.965, "c": 7.824, "beta": 108.7}, "sites": [["Na", "2a", 0, 0, 0], ["Na", "4g", 0, 0.3402, 0], ["Nd", "2d", 0, 0.5, 0.5], ["Sc", "4h", 0, 0.1679, 0.5], ["Te", "4i", 0.2237, 0, 0.7283], ["Te", "8j", 0.2468, 0.1761, 0.2702]], "relaxed_in": "r²SCAN+rVV10", "starting_structure": "a calculated one from the Alexandria database"}, "values": {"host_band_gap_eV": 1.52, "stable_charges": [0, -1], "transition_levels": [{"charges": "0/-1", "above_valence_band_eV": 0.02, "below_conduction_band_eV": 1.49, "kind": "shallow acceptor"}]}, "ground_state": {"method": "r²SCAN+rVV10", "program": "our DFT code", "energy_above_hull_meV_per_atom": 12, "magnetic_order_without_4f_moments": "none"}, "notes_on_the_results": {"notes": ["VASP then ran HSE06 on two of the defect's structures and on the perfect cell, with the atoms held. Those are the states that were stable in r²SCAN or might become so, and the hybrid hasn't tested any other charge. The valence-band top is the perfect cell's highest level, moved by r²SCAN's step from its k-point to the true top, and the gap of 1.5 eV is HSE06's by our DFT code. These values leave out spin–orbit coupling, which narrows the ground state's gap by 0.28 eV. The 4f electrons of Nd are held in the core, so any band edge, level or trapping that they would bring is left out.", "As the Fermi level rises through the gap, the defect's charge goes from 0 to −1. (0/−1) is shallow: no deeper state of its hole was found, and a hydrogen-like model with a calculated band mass of 0.44 free-electron masses binds it by roughly 0.024 eV. No positive state was found to be stable in the gap.", "Counting from the valence-band top, the study from r²SCAN+rVV10's energies, in the same gap, has (0/−1) shallow, about 0.024 eV from the valence-band top by a hydrogen-like model.", "At a charge of −1, its 6 nearest Te (at first 3.10 to 3.25 Å away) move by under 0.05 Å on average.", "In HSE06 some of the charge is in a band at a charge of 0, so that state is left out.", "These further numbers aren't settled. A state at a charge of 0 isn't counted, since some of the charge is in a band. If it is counted, then by HSE06's own states, at 0 and −1, (0/−1) lies 0.07 eV inside the valence band. The energy of so spread a hole depends on the cell. At its one k-point, the perfect crystal's highest filled level lies 0.31 eV below the valence-band top, and the hole gains up to 0.09 eV by exchange with itself.", "The remaining notes are on the crystal's structure and ground state.", "The ground state's band edges weren't searched for again with spin–orbit coupling, so its gap with that may be too wide."], "on_the_method": {"known_error": "This sort of defect wasn't checked systematically, but donors' levels deeper than 0.1 eV were 0.3 eV from measured ones on average, and anion vacancies' 0.5 eV."}}, "run_times": {"this_property": ["Our DFT code, r²SCAN single point, 2 runs (12 atoms): 13 s (3×3×3 k-mesh) and 31 s (108 k-points) on 4 vCPUs (Intel Xeon).", "Our DFT code, r²SCAN single point with band energies (12 atoms, 3×3×3 k-mesh, bands at 69 k-points): 12 s on 16 vCPUs (Intel Xeon).", "Our DFT code, r²SCAN single point with band energies, 3 runs (12 atoms): from 18 s (3×3×3 k-mesh, bands at 15 k-points) to 25 s (3×3×3 k-mesh, bands at 32 k-points) on 4 vCPUs (Intel Xeon), summing to 62 s.", "Our DFT code, HSE06 single point with band energies (12 atoms, 45 k-points, bands at 4 k-points): 3.9 min on 16 vCPUs (Intel Xeon).", "Our DFT code, r²SCAN DFPT Γ-point phonons, permittivity and Born charges with their ground state (12 atoms, 45 k-points, 96-point k-mesh for the field's response in a reduced basis): 13 min on 16 vCPUs (AMD EPYC).", "Our DFT code, r²SCAN DFPT permittivity and Born charges with their ground state (12 atoms, 180 k-points, 640-point k-mesh for the field's response in a reduced basis): 23 min on 16 vCPUs (Intel Xeon).", "pydefect, finite-size charge corrections, 7 runs: 2 to 4 s each on 4 vCPUs, summing to 20 s.", "Its runs, timed or not, include those on the perfect crystal, and the semilocal search for the defect's structures."]}}